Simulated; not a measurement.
{"title": "SiH₄(g) → SiH₃* + H*, at the two atoms of one dimer (bare Si and bare Si) on Si(001)-2×1, with one Sn atom just under the site", "sort": "dissociative adsorption", "process": "epitaxy on Si from the vapour, or its doping, pretreatment or contamination", "equation": "SiH₄(g) → SiH₃* + H*", "surface": "Si(001)-2×1, with one Sn atom just under the site: rows of dimers, eight to a cell. It is clean. The site is the two atoms of one dimer (Si and Si), which are bare. In the equation, * marks a group on the surface.", "molecules": ["silane"], "series": [{"series": "dissociative adsorption, as a guest atom changes (reaction: SiH₄(g) → SiH₃* + H*; crystal: Si; face: (001)-2×1; cover of the other sites: none; at the two atoms of one dimer (bare Si and bare Si))", "what_changes": "a guest atom", "here": "with one Sn atom just under the site"}, {"series": "dissociative adsorption, as the reaction changes (crystal: Si; face: (001)-2×1; cover of the other sites: none; a guest atom: with one Sn atom just under the site; at the two atoms of one dimer (bare Si and bare Si))", "what_changes": "the reaction", "here": "SiH₄(g) → SiH₃* + H*"}], "method": {"slab": "The slab has 7 atomic layers, and was built at the bulk's r²SCAN+rVV10 lattice constants. Its lowest two layers are held, as is the underside's ending of H. The top's reconstruction and cover were chosen, and weren't tested against others. For this record DFT relaxed all but the 64 held atoms of the slab's 144 (SnSi₁₁₁H₃₂), in a periodic cell of 15.37 by 15.37 Å at 90° (2.36 nm²) that is 25 Å high.", "dft": "Plane-wave PAW DFT in our DFT code, with a cutoff of 510 eV (around which the plane waves fade out), the single k-point (0.25, 0.25), Gaussian smearing of 0.02 eV and a dipole correction. Each gas is one molecule in a box, at the same cutoff. Structures were converged on r²SCAN+rVV10's own forces, to 0.03 eV/Å unless a doubt says otherwise, by our optimiser, in which a learned potential only chooses the next point. Each energy is then a single point with a search for lower electronic states, magnetic ones included. The values in HSE06-D3(BJ), rev-vdW-DF2 and RPBE are such single points on r²SCAN+rVV10's structures, and not those methods' own minima or saddles. RPBE has no dispersion term, so can put a state that dispersion binds, as it does a large adsorbed molecule, far too high.", "search": "Paths were searched with the potential PET-MAD (PET-MAD-S 1.6, learned from r²SCAN without spin), with D3(BJ) added. From 2 choices of reacting atoms it relaxed 203 poses with the bonds half made, tried to climb from 18 of them to saddles, and drove the bonds from 20 other starts, and found 16 paths, repeats included. Some of those tries were on this slab with its other bare atoms of group IV capped by H, since the potential can let them catch the fragments. A saddle from there was only a first guess on the bare slab. 3 of the lowest paths were then tried in DFT. The record gives one that runs downhill from the gas if there is one, and otherwise the lowest, preferring those without side reactions. Each saddle has a negative curvature in DFT, and was followed down on both sides. A lower path, or another reaction altogether, may exist. Any barrier between the gas and the path's start wasn't searched for in DFT.", "zero_point_terms": "They are harmonic, from the vibrations of 11 atoms at and around the reacting bonds, with all the others held. Each is for r²SCAN+rVV10's own states, and needn't suit a method whose value is between others.", "warnings": "The optimiser's points go through the program's interface for dynamics, which can warn of a trajectory's energy whenever the search jumps to an unrelated structure. A real change of electronic state at a given structure shows against its single point, and is then listed as a doubt."}, "known_errors": ["This sort of step missed our check against measurements. Against 3 measured activation energies of hydrides' and HCl's sticking on Si(001) and Ge(001), with zero-point terms added and the lowest of our mechanisms for each, r²SCAN+rVV10 was off by 0.33 eV on average (98% of their mean size), and too low in each. On the same structures the error was 0.26 eV (77%) in HSE06-D3(BJ), 0.21 eV (62%) in rev-vdW-DF2, 0.19 eV (57%) in RPBE. An apparent activation energy of sticking is only a rough measure of the saddle's energy from the gas.", "In 94 random steps of this kind, a second search with two to four times the tries found a path more than 0.1 eV lower, or one with no barrier, in 6, where barriers averaged 1.0 eV. Six slower ones hadn't ended, and neither search can find a mechanism that wasn't among its routes.", "On our structures, mostly of non-metals, VASP's single points repeated 133 of r²SCAN+rVV10's barriers to 0.008 eV on average (1% of their mean size), and 159 reaction energies to 0.012 eV (1%). A finer k-mesh moved such values by under 0.01 eV on average (under 1%), and by 0.17 eV at most.", "Energies are electronic ones, extrapolated to no smearing, with no zero-point, thermal or entropy terms and no spin–orbit coupling. They hold for this slab and coverage, and the slab's size wasn't varied for this case."], "reacting_bonds": {"site_and_mechanism": "SiH₃ goes to a surface Si atom and H to the other", "bonds_to_form": ["Si145–Si12", "H146–Si11"], "bonds_to_break": ["Si145–H146"]}, "outcome": "One saddle was found on the path.", "values": [{"quantity": "barrier", "definition": "The energy of the saddle less that of the path's start.", "eV": {"r²SCAN+rVV10": 0.21, "HSE06-D3(BJ)": 0.23, "rev-vdW-DF2": 0.29, "RPBE": 0.3}, "agreement": "The slab's 3 methods with dispersion span 0.08 eV, or 38% of r²SCAN+rVV10's value.", "zero_point_term_to_add_eV": {"r²SCAN+rVV10": -0.02}}, {"quantity": "saddle's energy from the gas", "definition": "The energy of the saddle less that of the reactants apart. It's negative where the saddle lies below the gas's level.", "eV": {"r²SCAN+rVV10": -0.18, "HSE06-D3(BJ)": -0.23, "rev-vdW-DF2": -0.03, "RPBE": 0.33}, "agreement": "The slab's 3 methods with dispersion agree on the sign, and span 0.20 eV, or 111% of r²SCAN+rVV10's value. RPBE, without dispersion, has the opposite sign to r²SCAN+rVV10.", "zero_point_term_to_add_eV": {"r²SCAN+rVV10": 0.02}}, {"quantity": "reverse barrier", "definition": "The energy of the saddle less that of the path's end.", "eV": {"r²SCAN+rVV10": 2.08, "HSE06-D3(BJ)": 2.08, "rev-vdW-DF2": 1.98, "RPBE": 1.99}, "agreement": "The slab's 3 methods with dispersion span 0.10 eV, or 5% of r²SCAN+rVV10's value.", "zero_point_term_to_add_eV": {"r²SCAN+rVV10": -0.03}}, {"quantity": "adsorption energy", "definition": "The energy of the path's start less that of the reactants apart. It's negative where the gas binds, before it reacts. Only places near the reacting sites were searched.", "eV": {"r²SCAN+rVV10": -0.38, "HSE06-D3(BJ)": -0.46, "rev-vdW-DF2": -0.32, "RPBE": 0.03}, "agreement": "The slab's 3 methods with dispersion agree on the sign, and span 0.14 eV, or 37% of r²SCAN+rVV10's value.", "zero_point_term_to_add_eV": {"r²SCAN+rVV10": 0.04}}, {"quantity": "reaction energy", "definition": "The energy of the path's end less that of the reactants apart. It's negative where the step releases energy. The product is the minimum in which this path ends, and may not be the lowest.", "eV": {"r²SCAN+rVV10": -2.26, "HSE06-D3(BJ)": -2.31, "rev-vdW-DF2": -2.01, "RPBE": -1.66}, "agreement": "The slab's 3 methods with dispersion agree on the sign, and span 0.30 eV, or 13% of r²SCAN+rVV10's value. RPBE, without dispersion, has the same sign as r²SCAN+rVV10.", "zero_point_term_to_add_eV": {"r²SCAN+rVV10": 0.06}}], "rate_constants": {"about": "log₁₀ of rates in s⁻¹ over one saddle at one site, by harmonic transition-state theory. Each takes its method's energies, and r²SCAN+rVV10's quantum vibrations of the atoms that the zero-point terms cover, with those under 50 cm⁻¹ raised to that. The spread is that of the methods with dispersion. It isn't the whole error, since tunnelling, other paths, anharmonic motion and the other atoms' entropy are left out. None is given where a barrier is too low for the theory, or from a molecule that the method binds by under 3kT. They haven't been checked against measurements, and aren't rates of growth or etching.", "tables": [{"of": "From the gas over the saddle. It's for a free site and an ideal gas at 1 Torr, and holds while adsorbed molecules mostly desorb again. None is given where they would mostly fill the site.", "rates": [{"celsius": 400, "log10_per_second": {"r²SCAN+rVV10": 3.7, "HSE06-D3(BJ)": 4.1, "rev-vdW-DF2": 2.6, "RPBE": -0.1}, "spread_in_decades": 1.5}, {"celsius": 600, "log10_per_second": {"r²SCAN+rVV10": 3.5, "HSE06-D3(BJ)": 3.8, "rev-vdW-DF2": 2.7, "RPBE": 0.6}, "spread_in_decades": 1.1}, {"celsius": 800, "log10_per_second": {"r²SCAN+rVV10": 3.5, "HSE06-D3(BJ)": 3.7, "rev-vdW-DF2": 2.8, "RPBE": 1.1}, "spread_in_decades": 0.9}, {"celsius": 1000, "log10_per_second": {"r²SCAN+rVV10": 3.5, "HSE06-D3(BJ)": 3.7, "rev-vdW-DF2": 2.9, "RPBE": 1.5}, "spread_in_decades": 0.8}]}, {"of": "From the path's start over the saddle. The molecule can desorb instead, so this doesn't rank gases by how readily they react.", "rates": [{"celsius": 400, "log10_per_second": {"r²SCAN+rVV10": 10.5, "HSE06-D3(BJ)": 10.3, "rev-vdW-DF2": 9.9, "RPBE": null}, "spread_in_decades": 0.6}, {"celsius": 600, "log10_per_second": {"r²SCAN+rVV10": 10.8, "HSE06-D3(BJ)": 10.7, "rev-vdW-DF2": 10.4, "RPBE": null}, "spread_in_decades": 0.4}, {"celsius": 800, "log10_per_second": {"r²SCAN+rVV10": 11.0, "HSE06-D3(BJ)": 10.9, "rev-vdW-DF2": 10.7, "RPBE": null}, "spread_in_decades": 0.3}, {"celsius": 1000, "log10_per_second": {"r²SCAN+rVV10": 11.2, "HSE06-D3(BJ)": 11.1, "rev-vdW-DF2": null, "RPBE": null}}]}, {"of": "Backwards from the path's end over the saddle.", "rates": [{"celsius": 400, "log10_per_second": {"r²SCAN+rVV10": -2.9, "HSE06-D3(BJ)": -2.8, "rev-vdW-DF2": -2.0, "RPBE": -2.1}, "spread_in_decades": 0.9}, {"celsius": 600, "log10_per_second": {"r²SCAN+rVV10": 0.7, "HSE06-D3(BJ)": 0.7, "rev-vdW-DF2": 1.3, "RPBE": 1.3}, "spread_in_decades": 0.6}, {"celsius": 800, "log10_per_second": {"r²SCAN+rVV10": 2.9, "HSE06-D3(BJ)": 2.9, "rev-vdW-DF2": 3.4, "RPBE": 3.4}, "spread_in_decades": 0.5}, {"celsius": 1000, "log10_per_second": {"r²SCAN+rVV10": 4.4, "HSE06-D3(BJ)": 4.5, "rev-vdW-DF2": 4.9, "RPBE": 4.8}, "spread_in_decades": 0.5}]}]}, "notes": ["HSE06-D3(BJ)'s values are less sure, since the program warned of the surface before the step, the path's start, the saddle and the path's end (dispersion reference change)."], "states": {"about": "All of these are r²SCAN+rVV10's, unless a key names another method. An atom's number is its place in the cell, and a bonded neighbour is any atom within about 1.3 times the sum of the covalent radii, which at a saddle can be a mere contact. Energies count from the surface before the step, with any arriving gas far away. An imaginary wavenumber is from DFT's curvature along a direction that the optimiser's model gave, so its size is a lower limit. Stiff vibrations are the harmonic ones above 1300 cm⁻¹, of the atoms around the reacting bonds alone. Bader's charges are left out where their basins were doubtful, and on a slab with covalent bonds between like atoms, where their signs can mislead. Löwdin's are on another scale, and are too positive by the electrons that their orbitals miss, as their mean shows. A slab's gap and edges are those of the whole thin slab at its k-points, surface states and underside included, so they aren't the material's own. Those points omit Γ, so they can overstate even the slab's gap, and serve only to compare states. Where a molecule has no bound empty level, its LUMO is a state of its box. The dipole is the whole cell's, and is positive where its positive end is on top.", "in_order": [{"state": "the surface before the step", "is": "a minimum", "bonded_neighbours_Å": {"Si11": "Si27 2.33, Si12 2.33, Sn23 2.53", "Si12": "Si11 2.33, Si28 2.38, Si24 2.39"}, "loewdin_charges_e": {"Si11": 0.18, "Si12": -0.12, "mean of all atoms": 0.04}, "gap_eV": {"r²SCAN+rVV10": 0.62, "HSE06-D3(BJ)": 1.0}, "band_edges_from_the_vacuum_eV": {"r²SCAN+rVV10": {"highest_filled": -5.36, "lowest_empty": -4.73}, "HSE06-D3(BJ)": {"highest_filled": -5.52, "lowest_empty": -4.52}}, "dipole_e_Å": -0.32}, {"state": "the arriving gas", "is": "a molecule of SiH₄", "lengths_Å": {"Si145–H146": 1.48}, "stiff_vibrations_per_cm": [2237, 2242, 2243, 2244], "bonded_neighbours_Å": {"Si145": "H148 1.48, H147 1.48, H146 1.48, H149 1.48", "H146": "Si145 1.48"}, "loewdin_charges_e": {"Si145": 0.56, "H146": -0.08, "mean of all atoms": 0.05}, "homo_lumo_gap_eV": {"r²SCAN+rVV10": 8.81, "HSE06-D3(BJ)": 9.0}}, {"state": "the path's start", "is": "a minimum", "energy_eV": -0.38, "lengths_Å": {"Si145–Si12": 3.65, "H146–Si11": 1.8, "Si145–H146": 1.55}, "stiff_vibrations_per_cm": [1846, 2233, 2275, 2296], "bonded_neighbours_Å": {"Si11": "H146 1.80, Si27 2.34, Si12 2.38, Sn23 2.56", "Si12": "Si28 2.38, Si11 2.38, Si24 2.40", "Si145": "H149 1.47, H148 1.47, H147 1.48, H146 1.55", "H146": "Si145 1.55, Si11 1.80"}, "loewdin_charges_e": {"Si11": 0.19, "Si12": -0.18, "Si145": 0.66, "H146": -0.09, "mean of all atoms": 0.04}, "gap_eV": {"r²SCAN+rVV10": 0.64, "HSE06-D3(BJ)": 1.02}, "dipole_e_Å": 0.08}, {"state": "the saddle", "is": "a saddle", "energy_eV": -0.18, "lengths_Å": {"Si145–Si12": 2.8, "H146–Si11": 1.59, "Si145–H146": 1.73}, "angles_deg": {"H146–Si145–Si12": 82, "Si145–H146–Si11": 111}, "imaginary_wavenumber_per_cm": 181, "stiff_vibrations_per_cm": [1740, 2148, 2184, 2254], "bonded_neighbours_Å": {"Si11": "H146 1.59, Si27 2.34, Si12 2.39, Si145 2.74, Sn23 2.58", "Si12": "Si28 2.36, Si24 2.38, Si11 2.39, Si145 2.80", "Si145": "H148 1.48, H149 1.48, H147 1.49, H146 1.73, Si11 2.74, Si12 2.80", "H146": "Si11 1.59, Si145 1.73"}, "loewdin_charges_e": {"Si11": 0.15, "Si12": -0.16, "Si145": 0.63, "H146": -0.03, "mean of all atoms": 0.04}, "gap_eV": {"r²SCAN+rVV10": 0.64, "HSE06-D3(BJ)": 1.02}, "dipole_e_Å": -0.1}, {"state": "the path's end", "is": "a minimum", "energy_eV": -2.26, "lengths_Å": {"Si145–Si12": 2.34, "H146–Si11": 1.49, "Si145–H146": 4.02}, "stiff_vibrations_per_cm": [2165, 2181, 2209, 2218], "bonded_neighbours_Å": {"Si11": "H146 1.49, Si27 2.35, Si12 2.40, Sn23 2.57", "Si12": "Si145 2.34, Si28 2.35, Si24 2.37, Si11 2.40", "Si145": "H148 1.48, H147 1.49, H149 1.49, Si12 2.34", "H146": "Si11 1.49"}, "loewdin_charges_e": {"Si11": 0.11, "Si12": 0.03, "Si145": 0.42, "H146": -0.04, "mean of all atoms": 0.04}, "gap_eV": {"r²SCAN+rVV10": 0.66, "HSE06-D3(BJ)": 1.04}, "dipole_e_Å": -0.23}]}, "structures": {"about": "Positions in Å of the reacting groups and the atoms that hold them, with the vacuum along +z. The slab is periodic in its plane, so two bonded atoms may be printed a cell apart. The minima and saddles are r²SCAN+rVV10's.", "the path's start": "Si11 8.71 7.82 14.82; Si12 11.04 7.73 15.32; Sn23 7.71 5.61 14.00; Si24 11.42 5.88 13.83; Si27 7.84 9.73 13.79; Si28 11.45 9.51 13.80; Si145 8.44 8.18 17.84; H146 7.89 8.12 16.40; H147 7.22 8.47 18.63; H148 8.99 6.85 18.12; H149 9.43 9.27 17.92", "the saddle": "Si11 8.62 7.83 14.89; Si12 10.99 7.70 15.20; Sn23 7.72 5.59 13.98; Si24 11.43 5.82 13.81; Si27 7.83 9.75 13.79; Si28 11.45 9.54 13.79; Si145 9.45 8.43 17.43; H146 8.15 7.92 16.41; H147 8.29 8.97 18.20; H148 9.90 7.20 18.12; H149 10.38 9.58 17.32", "the path's end": "Si11 8.46 7.86 15.17; Si12 10.85 7.73 15.04; Sn23 7.73 5.68 14.01; Si24 11.42 5.81 13.78; Si27 7.84 9.69 13.83; Si28 11.44 9.59 13.73; Si145 12.02 7.75 17.06; H146 8.03 8.00 16.59; H147 11.76 9.02 17.79; H148 11.64 6.59 17.90; H149 13.48 7.66 16.75"}, "run_times": ["relaxations with the learned potential PET-MAD and D3(BJ) (144 atoms): 39 s on 8 vCPUs (AMD EPYC).", "r²SCAN+rVV10 relaxation in our DFT code, with the learned potential PET-MAD choosing the steps, 5 runs (144 to 149 atoms): 73 to 238 s each on 16 vCPUs (AMD EPYC).", "r²SCAN+rVV10 single point in our DFT code, with a search for lower electronic states, 8 runs (144 to 149 atoms): 212 to 260 s each on 16 vCPUs (AMD EPYC, Intel Xeon).", "search for the step's paths with the learned potential PET-MAD and D3(BJ), 2 runs (149 to 163 atoms): 2,028 to 4,174 s each on 16 vCPUs (AMD EPYC, Intel Xeon).", "r²SCAN+rVV10 relaxation of a molecule in our DFT code, with the learned potential PET-MAD choosing the steps (5 atoms): 19 s on 8 vCPUs (AMD EPYC).", "r²SCAN+rVV10 single point of a molecule in our DFT code, with a search for lower electronic states (5 atoms): 20 s on 8 vCPUs (AMD EPYC).", "r²SCAN+rVV10 search for saddles and their ends in our DFT code, with the learned potential PET-MAD choosing the steps (149 atoms): 1,274 s on 16 vCPUs (AMD EPYC).", "rev-vdW-DF2 single point of a molecule in our DFT code, with a search for lower electronic states (5 atoms): 10 s on 8 vCPUs (AMD EPYC).", "RPBE single point of a molecule in our DFT code, with a search for lower electronic states (5 atoms): 6 s on 8 vCPUs (AMD EPYC).", "HSE06-D3(BJ) single point of a molecule in our DFT code, with a search for lower electronic states (5 atoms): 15 s on 8 vCPUs (AMD EPYC).", "rev-vdW-DF2 single point in our DFT code, with a search for lower electronic states (144 atoms): 106 s on 16 vCPUs (AMD EPYC).", "RPBE single point in our DFT code, with a search for lower electronic states (144 atoms): 82 s on 16 vCPUs (Intel Xeon).", "HSE06-D3(BJ) single point in our DFT code, with a search for lower electronic states (144 atoms): 20 s on one H200.", "rev-vdW-DF2 single points on 3 structures in our DFT code, with a search for lower electronic states (149 atoms): 303 s on 16 vCPUs (AMD EPYC).", "RPBE single points on 3 structures in our DFT code, with a search for lower electronic states (149 atoms): 225 s on 16 vCPUs (AMD EPYC).", "HSE06-D3(BJ) single points on 3 structures in our DFT code, with a search for lower electronic states (149 atoms): 60 s on one H200.", "r²SCAN+rVV10 force constants by finite differences in our DFT code, 4 runs (144 to 149 atoms): 636 to 1,038 s each on 16 vCPUs (AMD EPYC).", "r²SCAN+rVV10 force constants by finite differences in our DFT code (5 atoms): 48 s on 8 vCPUs (AMD EPYC)."]}